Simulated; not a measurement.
{"formula": "CuO", "space_group": "P4_2/mmc", "property": "the optical frequencies, with the atoms that move in each", "method": {"name": "lattice dynamics at Γ, starting from the crystal as relaxed in revPBE", "program": "our DFT code", "run_in": "revPBE", "as_run": ["Our DFT code calculated the vibrations at Γ by perturbation theory in revPBE, for the relaxed crystal."], "in_general": "The harmonic frequencies at the zone centre of the primitive cell are calculated in the ground state's own method and magnetic order, for a metal or an insulator. They leave out the longitudinal shift, anharmonicity and the rest of the zone, so they can't show that a crystal is stable. Against 15 or more crystals' measurements, r²SCAN's and HSE06's highest frequency was typically 2 or 3% off, more if soft. Our DFT code gives the force constants, or VASP the forces on displaced atoms, from which our own scripts take them. The scripts impose the crystal's symmetry and the acoustic sum rule, and find the modes."}, "notes": ["Our DFT code calculated the vibrations at Γ by perturbation theory in revPBE, for the relaxed crystal."], "structure": {"cell": {"a": 2.978, "c": 5.182}, "sites": [["Cu", "2c", 0, 0.5, 0], ["O", "2e", 0, 0, 0.25]], "relaxed_in": "revPBE", "starting_structure": "a measured one from the Crystallography Open Database"}, "values": {"lowest_optical_vibration_at_Γ_in_cm⁻¹": 170, "highest_vibration_at_Γ_without_the_longitudinal_shift_in_cm⁻¹": 505}, "notes_on_the_results": {"notes": ["Optical vibrations at Γ in cm⁻¹, each with the element that has the largest share of its kinetic energy: 170 (×2, 95% Cu), 272 (100% Cu), 276 (×2, 100% O), 436 (×2, 75% O), 464 (80% O), 505 (100% O).", "Each element's frequency in cm⁻¹, if one of its atoms moved in every primitive cell, all in step, with the other atoms held, as a root mean square over sites and directions: Cu 211 and O 380. That leaves out the forces between an atom and its own copies, the nearest 3.0 Å away, so an atom that moved alone could be far faster. The root mean square of all the frequencies at Γ, with the three acoustic ones as zero, is 308 cm⁻¹."]}, "run_times": {"this_calculation": ["Our DFT code, revPBE DFPT Γ-point phonons with their ground state (4 atoms, 4,356 k-points): 58 s on 16 vCPUs (AMD EPYC)."]}}